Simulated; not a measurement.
{"reaction": "[RuF(OH)₄(H₂O)]⁻ + e⁻ ⇌ [RuF(OH)₄(H₂O)]²⁻", "what": "Reduction of Ru(IV) with 1 × fluoride, at a net charge of −1, to Ru(III), with no proton", "ligand": {"name": "fluoride", "as_a_neutral_molecule": "HF", "SMILES_without_its_movable_protons,_and_with_its_donors_numbered": "[F-:1]"}, "about": "An equilibrium in water at 25 °C and infinite dilution, of the sort that decides what wet etches, cleans and polishes dissolve and keep in solution. A complex here has one central atom, and is given in its lowest form found, with whatever number of bound waters that has. Ions and ligands are crossed to fill series, so many of these species would really precipitate, polymerise or react further, or form too slowly to be seen, and none of that is considered.", "series": ["Reduction of M(IV) with 1 × fluoride, at a net charge of −1, to M(III), with no proton", "Reduction of Ru(IV) with 1 × L, at a net charge of −1, to Ru(III), with no proton", "Reduction of Ru(IV) with n × fluoride, at a net charge of −1, to Ru(III), with no proton", "Reduction of Ru(IV) with 1 × fluoride, at a net charge of q, to Ru(III), with no proton"], "method": {"solvent": "There are two models of the water, both inside a continuum. The fuller one gives each solute 12 explicit outer waters, beyond any that are bound to its centre. The other has no outer waters. The continuum has no hydrogen bonds, and hydrates small or highly charged ions too weakly, so without outer waters a reaction that neutralises charge is often too favourable by many powers of ten.", "structures": "The learned potential OrbMol-v2, with a cheap continuum and corrections from DFT, searched the number of bound waters, the donors, the protons' places, the shape and the conformation. The lowest forms were then relaxed in B3LYP-D4 by PySCF, in C-PCM water with SMD's radii, with def2-SVP on H to F, def2-TZVP on heavier atoms (less the main groups' f functions), and diffuse functions on N, chalcogens and halogens. They were ranked by their free energy in ωB97M-V, the main method, less 8 kJ/mol for each bound water, which is our estimate of its gain from outer waters. The lowest was given outer waters, as were any close second and any likely form with one or two more bound waters, which may last only among outer ones. The lowest of those was then taken, by that method and the potential's vibrations, or by DFT's own where those were in doubt. It's used in every method. The model with no outer waters uses the form from which that cluster was begun, which needn't be its own lowest. Except under its clusters, a species is described below as it is with no outer waters.", "outer_waters": "The learned potential searched about 250 arrangements of the outer waters on that form, and B3LYP-D4 relaxed the whole of the likeliest cluster in which the solute keeps its protons and ligands. Its vibrations are from one-sided differences of DFT's forces, less the potential's estimate of their anharmonic error. A solute X has the chemical potential of X(H₂O)₁₂, less that of (H₂O)₁₂ at a twelfth of the liquid's concentration. One minimum so stands for the liquid's many arrangements. Bound waters may come off as it relaxes, which leaves more than 12 outer ones, and those further ones are subtracted at water's own chemical potential. The solute's conformation isn't searched again among the waters, so it may keep an inner hydrogen bond that they would really open. A free ligand, or an ion with only water's ligands, usually has the mean of two or three independent searches. Any CCSD(T) value with outer waters is ωB97M-V's, plus what CCSD(T) changes in the reaction without them, in which each proton is for this counted as H₃O⁺ less H₂O. There is none if a species has another form among the waters.", "free_energies": "All methods share the terms for nuclear motion: a rigid rotor with B3LYP-D4's unscaled harmonic vibrations, from differences of its forces, with Grimme's free-rotor entropy for modes under about 100 cm⁻¹. Small imaginary wavenumbers, which waters' nearly free turns often give, count as real. The terms include the spin's multiplicity and the symmetry number, which for a complex and its clusters is that of its donors on the nearest ideal polyhedron, halved if it's chiral and its ligand isn't. A linear complex has the whole molecule's, if that is larger. Other forms, conformers and orbital degeneracy aren't counted. Solutes are at 1 mol/L, and water is the pure liquid.", "stand_ins": "So it searched again, with a closed-shell element standing in for the centre, for the forms and outer waters of [RuF(OH)₄(H₂O)]⁻, and for the forms and outer waters of [RuF(OH)₄(H₂O)]²⁻. DFT relaxed both results with the real element, and the second was taken if it was clearly lower or a new form.", "energies": "Final energies are single points by PySCF, in the def2-TZVPD basis with density fitting, in SMD's continuum of water at 25 °C, with SMD18's radii for Br and I and at least 2 Å for each metal. Elements past Kr have def2's scalar-relativistic core potentials, and there is no other relativity, no spin–orbit coupling and no counterpoise correction. The second continuum is C-PCM, with 1.2 times the van der Waals radii (1.32 Å for H, and at least 2.4 Å for metals) and no surface tensions. The values in a vacuum are on the same structures. There most ions with two or more negative charges don't bind their last electrons, which only the basis holds in. Open shells are unrestricted. Several fillings of the centre's open shell were tried where its levels lie close. ", "water": "With outer waters, a water molecule's chemical potential is the step from (H₂O)₁₂ to (H₂O)₁₃, by the means of about 16 searches of each. Without them, it's that of one molecule in the continuum, at 55.34 mol/L.", "protons": "With outer waters, the proton's chemical potential is calculated, as the step from (H₂O)₁₂ to H⁺(H₂O)₁₂. Without them it isn't calculated: its hydration free energy is −1112.5 kJ/mol, which Tissandier and colleagues derived from measurements (as given by Kelly, Cramer and Truhlar, J. Phys. Chem. B 111, 408).", "electrons": "The electron is at the standard hydrogen electrode, with H₂ gas at 1 bar calculated in the same method.", "properties": "Charges, spins and Wiberg's bond orders are of ωB97M-V's orbitals in SMD, in intrinsic atomic orbitals that are built on the free atoms' Hartree–Fock orbitals. The frontier levels are that calculation's too, where the lowest empty one is often a diffuse state, and the dipole is about the centre of mass.", "tests": "Of 464 species that were searched again with twice the starts, 13 came out over 14 kJ/mol lower with outer waters, which is 2.5 powers of ten in a constant, and 13 as much higher. The largest fall was 25 kJ/mol. Of 925 searches of outer waters on ions that had several, 1 ended over 25 kJ/mol above their middle one, or the lower of two. Such a stray is left out, but wouldn't be noticed in a complex with a ligand, which nearly always has only one. In 189 reactions with no outer waters, ωB97M-V/def2-QZVPPD was 2.9 kJ/mol from the main method on average (4.2% of their free energies' mean size). In 189 reactions with no outer waters, ωB97M-V by Psi4 was 0.9 kJ/mol from the main method on average (1.3% of their free energies' mean size).", "runs": "The runs below include those on rival forms, whose warnings needn't apply to the forms that are used."}, "doubts": ["Some of these results are doubtful; see the notes after them."], "results": [{"model": "with 12 outer waters", "equation": "[RuF(OH)₄(H₂O)]⁻ + e⁻ ⇌ [RuF(OH)₄(H₂O)]²⁻", "known_error": "Against 76 potentials that were measured, or follow from measured constants, ωB97M-V's values with 12 outer waters were 0.20 V off on average (34% of their mean size), with a mean error of +0.12. The other methods' average misses were: PBE0-D3(BJ) 0.19, r²SCAN-D4 0.31, CCSD(T) 0.08 (on 12). Between like-charged cases that differ only in the ion or the ligand, the 104 changes were off by 35% of their measured mean size, and 96% of the 83 of 0.2 V or more had the right sign. Within one oxidation state, the 46 changes were off by 14% of their measured mean size, and 100% of the 35 of 0.2 V or more had the right sign. The check of ωB97M-V, whose marks were 0.3 V, 50% and 85%, was passed. For the 4 with this case's charges, the mean error was +0.44. Too few have this ion or this ligand to give an error for those.", "scatter": "Independent searches of one solute's outer waters scatter by about 6 kJ/mol, which here is a standard deviation of about 0.08 in the value.", "standard potential against the hydrogen electrode, in V": {"ωB97M-V": 0.15, "PBE0-D3(BJ)": -0.1, "r²SCAN-D4": -0.52}, "agreement": "The 3 methods differ in sign, and span 0.67, or 447% of ωB97M-V's value. They share the structures and the model of the water, whose errors aren't in that spread."}, {"model": "with no outer waters", "equation": "[RuF(OH)₄(H₂O)]⁻ + e⁻ ⇌ [RuF(OH)₄(H₂O)]²⁻", "known_error": "Against 76 potentials that were measured, or follow from measured constants, ωB97M-V's values with no outer waters were 0.47 V off on average (83% of their mean size), with a mean error of +0.43. The other methods' average misses were: PBE0-D3(BJ) 0.36, r²SCAN-D4 0.27, LC-ωPBE-D3(BJ) 0.44, CCSD(T) 0.29 (on 12). Between like-charged cases that differ only in the ion or the ligand, the 104 changes were off by 29% of their measured mean size, and 99% of the 83 of 0.2 V or more had the right sign. Within one oxidation state, the 46 changes were off by 18% of their measured mean size, and 100% of the 35 of 0.2 V or more had the right sign. The check of ωB97M-V, whose marks were 0.3 V, 50% and 85%, was missed. For the 4 with this case's charges, the mean error was +0.18. Too few have this ion or this ligand to give an error for those.", "standard potential against the hydrogen electrode, in V": {"ωB97M-V": -0.22, "PBE0-D3(BJ)": -0.71, "r²SCAN-D4": -1.07, "LC-ωPBE-D3(BJ)": -0.5}, "agreement": "The 4 methods agree in sign, and span 0.85, or 386% of ωB97M-V's value. They share the structures and the model of the water, whose errors aren't in that spread.", "in_another_continuum": {"ωB97M-V in C-PCM": -0.55}}], "free_energy's_parts_kJ_per_mol, with H₂ as the reductant": {"ωB97M-V energy in a vacuum": 1801.9, "ωB97M-V SMD solvation": -641.0, "the protons' cited hydration": -1112.5, "B3LYP-D4 nuclear motion, with spin and symmetry": -27.4, "total with no outer waters": 21.0, "ωB97M-V change to the model with outer waters": -35.4, "total with 12 outer waters": -14.5}, "species": [{"species": "[RuF(OH)₄(H₂O)]⁻", "spin": "triplet", "spins_tried": ["triplet", "singlet"], "ωB97M-V_⟨S²⟩": 2.009, "coordination_number": 6, "shape": "octahedral", "opposite_each_other": ["F and OH", "H₂O and OH", "OH and OH"], "bonds_to_the_centre": [{"donor": "F", "B3LYP-D4_lengths_Å": [1.974], "ωB97M-V_bond_orders": [0.43]}, {"donor": "OH", "B3LYP-D4_lengths_Å": [1.936, 1.94, 1.989, 1.99], "ωB97M-V_bond_orders": [0.68, 0.68, 0.55, 0.56]}, {"donor": "H₂O", "B3LYP-D4_lengths_Å": [2.163], "ωB97M-V_bond_orders": [0.24]}], "ωB97M-V_charges_e": {"Ru": 1.7, "F": -0.68, "OH, on average": -0.54, "H₂O": 0.16}, "ωB97M-V_spin_on_the_centre": 1.64, "most_positive_proton": {"on": "O", "ωB97M-V_charge_e": 0.438, "B3LYP-D4_bond_length_Å": 0.973}, "ωB97M-V_levels_eV": {"highest filled": -9.174, "lowest empty": -0.347}, "ωB97M-V_dipole_D": 5.24, "ωB97M-V_SMD_solvation_energy_kJ_per_mol": -358.4, "B3LYP-D4_zero_point_energy_kJ_per_mol": 211.3, "symmetry_number": 1, "searched": {"relaxations by the learned potential": 792, "constitutions ranked by DFT": 30, "forms that DFT began to relax": 34}, "other_forms": [{"form": "[RuF(OH)₄]⁻", "spin": "singlet", "shape": "trigonal bipyramidal", "donors": {"F": 1, "OH": 4}, "free_energy_above_it_with_no_outer_waters_kJ_per_mol": {"ωB97M-V": 14.7, "PBE0-D3(BJ)": 19.0, "r²SCAN-D4": 33.9, "LC-ωPBE-D3(BJ)": 24.2}}], "B3LYP-D4_harmonic_wavenumbers_cm⁻¹": "113 151 176 195 205 213 231 245 250 261 270 301 324 342 416 450 493 522 540 550 597 710 846 854 899 1005 1594 3729 3750 3760 3762 3764 3803", "B3LYP-D4_atoms_Å": "Ru 0.000 0.000 0.000; F -0.278 1.401 1.363; O -1.757 0.430 -0.828; O 0.840 1.277 -1.196; O 1.693 -0.542 0.894; O -1.034 -1.303 1.383; O 0.207 -1.499 -1.207; H -1.633 1.085 -1.532; H 1.797 1.314 -1.039; H 2.472 -0.119 0.500; H -0.493 -2.052 1.686; H -1.847 -1.694 1.019; H -0.518 -1.485 -1.853", "its_clusters_with_outer_waters": [{"hydrogen_bonds_given_to_the_outer_waters": 6, "hydrogen_bonds_taken_from_them": 8, "ωB97M-V_charge_on_them_e": -0.31, "B3LYP-D4_bonds_to_the_centre_Å": {"F": [1.949], "OH": [1.954, 1.958, 1.997, 2.006], "H₂O": [2.108]}, "ωB97M-V_chemical_potential_less_that_with_no_outer_waters_kJ_per_mol": -36.9}], "the_first_cluster's_B3LYP-D4_atoms_Å": "Ru 0.000 0.000 0.000; F -0.227 1.853 0.558; O -1.911 -0.022 -0.610; O 0.525 0.553 -1.804; O 1.871 0.033 0.698; O -0.644 -0.541 1.933; O 0.219 -1.892 -0.437; H -2.042 0.650 -1.307; H 1.502 0.588 -1.899; H 2.476 0.458 0.068; H -0.062 -1.195 2.426; H -1.561 -0.929 1.893; H -0.488 -2.184 -1.043; O -3.137 -1.367 1.364; H -2.923 -0.812 0.574; H -3.063 -2.289 1.023; O 0.814 -2.362 3.212; H 1.724 -2.245 2.845; H 0.460 -3.105 2.674; O 3.146 -2.026 1.791; H 3.918 -1.653 2.239; H 2.706 -1.250 1.340; O -2.247 -2.259 -2.094; H -2.246 -1.412 -1.575; H -1.606 -2.081 -2.815; O 2.644 -2.402 -1.550; H 3.182 -2.717 -0.807; H 1.750 -2.234 -1.149; O -0.252 -1.167 -3.737; H 0.534 -1.570 -4.133; H 0.080 -0.556 -3.021; O -0.114 -4.012 1.194; H 0.104 -3.236 0.611; H 0.464 -4.731 0.898; O 3.315 0.235 -1.918; H 3.769 0.390 -2.759; H 3.175 -0.744 -1.862; O -1.597 2.004 -2.751; H -1.861 1.507 -3.555; H -0.731 1.607 -2.499; O -2.718 -3.880 0.158; H -1.833 -4.061 0.545; H -2.518 -3.451 -0.702; O -2.150 0.355 -4.996; H -1.465 -0.264 -4.645; H -2.990 -0.115 -4.883; O 1.996 1.126 3.191; H 1.192 0.800 3.621; H 1.948 0.748 2.276"}, {"species": "[RuF(OH)₄(H₂O)]²⁻", "spin": "doublet", "spins_tried": ["doublet", "quartet"], "ωB97M-V_⟨S²⟩": 0.753, "coordination_number": 6, "shape": "octahedral", "opposite_each_other": ["F and OH", "H₂O and OH", "OH and OH"], "bonds_to_the_centre": [{"donor": "F", "B3LYP-D4_lengths_Å": [2.071], "ωB97M-V_bond_orders": [0.32]}, {"donor": "OH", "B3LYP-D4_lengths_Å": [2.012, 2.039, 2.04, 2.059], "ωB97M-V_bond_orders": [0.54, 0.48, 0.48, 0.46]}, {"donor": "H₂O", "B3LYP-D4_lengths_Å": [2.21], "ωB97M-V_bond_orders": [0.22]}], "ωB97M-V_charges_e": {"Ru": 1.33, "F": -0.78, "OH, on average": -0.67, "H₂O": 0.13}, "ωB97M-V_spin_on_the_centre": 0.89, "most_positive_proton": {"on": "O", "ωB97M-V_charge_e": 0.428, "B3LYP-D4_bond_length_Å": 0.972}, "ωB97M-V_levels_eV": {"highest filled": -7.373, "lowest empty": 0.91}, "ωB97M-V_dipole_D": 4.54, "ωB97M-V_SMD_solvation_energy_kJ_per_mol": -999.4, "B3LYP-D4_zero_point_energy_kJ_per_mol": 202.9, "symmetry_number": 1, "searched": {"relaxations by the learned potential": 528, "constitutions ranked by DFT": 26, "forms that DFT began to relax": 27}, "other_forms": [{"form": "[RuF(OH)₄]²⁻", "spin": "quartet", "shape": "square pyramidal", "donors": {"F": 1, "OH": 4}, "free_energy_above_it_with_no_outer_waters_kJ_per_mol": {"ωB97M-V": 35.7, "PBE0-D3(BJ)": 16.4, "r²SCAN-D4": 16.4, "LC-ωPBE-D3(BJ)": 20.3}}], "B3LYP-D4_harmonic_wavenumbers_cm⁻¹": "98 120 127 167 179 184 189 206 220 225 232 263 281 325 351 376 421 445 473 509 532 622 754 790 807 831 1592 3739 3756 3760 3766 3781 3810", "B3LYP-D4_atoms_Å": "Ru 0.000 0.000 0.000; F 0.137 -1.859 0.901; O 1.645 -0.468 -1.110; O -1.579 0.425 1.220; O -0.113 1.820 -0.851; O -1.264 -0.758 -1.438; O 1.344 0.850 1.534; H 1.354 -0.893 -1.931; H -2.393 0.156 0.767; H -0.703 1.775 -1.619; H -1.403 -1.691 -1.221; H 1.241 1.814 1.601; H 2.277 0.720 1.299", "its_clusters_with_outer_waters": [{"hydrogen_bonds_given_to_the_outer_waters": 5, "hydrogen_bonds_taken_from_them": 10, "ωB97M-V_charge_on_them_e": -0.76, "B3LYP-D4_bonds_to_the_centre_Å": {"F": [2.079], "OH": [2.013, 2.033, 2.053, 2.066], "H₂O": [2.167]}, "ωB97M-V_chemical_potential_less_that_with_no_outer_waters_kJ_per_mol": -79.4}], "the_first_cluster's_B3LYP-D4_atoms_Å": "Ru 0.000 0.000 0.000; F -0.148 -1.951 0.702; O 1.703 -0.493 -1.037; O -1.625 0.518 1.108; O 0.171 1.884 -0.688; O -1.147 -0.447 -1.659; O 1.197 0.442 1.752; H 1.583 -0.228 -1.961; H -2.391 0.688 0.536; H 0.215 1.855 -1.661; H -1.091 -1.400 -1.831; H 0.780 1.189 2.242; H 2.085 0.750 1.447; O -2.284 -0.359 3.503; H -2.056 -0.019 2.583; H -2.048 0.366 4.100; O 3.487 0.872 0.338; H 2.887 0.377 -0.300; H 3.548 1.771 -0.018; O -0.414 -3.511 -1.393; H 0.535 -3.469 -1.647; H -0.419 -2.987 -0.554; O -3.454 0.878 -1.387; H -2.638 0.322 -1.536; H -3.094 1.777 -1.224; O -2.129 3.274 -0.670; H -2.005 3.941 -1.360; H -1.264 2.772 -0.640; O -0.330 -2.309 3.312; H -1.031 -1.643 3.507; H -0.212 -2.223 2.334; O -0.474 2.452 2.643; H -0.007 3.074 2.043; H -1.027 1.882 2.047; O 2.324 -3.024 -1.594; H 2.788 -2.977 -2.443; H 2.125 -2.070 -1.353; O 1.127 3.845 0.759; H 2.031 3.626 1.029; H 0.849 3.096 0.149; O -0.116 1.075 -3.520; H -0.552 0.435 -2.872; H -0.849 1.544 -3.945; O -1.197 -6.101 -0.999; H -0.670 -6.441 -0.261; H -0.891 -5.165 -1.115; O 1.966 -1.476 4.544; H 2.128 -2.128 5.241; H 1.134 -1.784 4.101"}], "notes_on_the_results": {"doubts": ["[RuF(OH)₄(H₂O)]⁻: In a cluster with outer waters: It has an imaginary wavenumber of 108i cm⁻¹, which was counted as real, so it may not be a minimum."]}, "run_times": ["a search by a learned potential (OrbMol-v2, with a cheap continuum), with single points by B3LYP-D4 in C-PCM water in PySCF, 2 runs (3 to 13 atoms): 18 to 172 s each on 8 vCPUs (AMD EPYC).", "relaxation of the likeliest forms by B3LYP-D4 in C-PCM water, in PySCF, 8 runs (13 atoms): 145 to 1,125 s each on 8 vCPUs (AMD EPYC, Intel Xeon).", "a search by a learned potential (OrbMol-v2, with a cheap continuum), with single points and forces by B3LYP-D4 in C-PCM water in PySCF, 5 runs (13 atoms): 139 to 395 s each on 8 vCPUs (AMD EPYC).", "a search by a learned potential (OrbMol-v2, with a cheap continuum and a closed-shell stand-in for the centre), with single points and forces by B3LYP-D4 in C-PCM water in PySCF, 4 runs (13 atoms): 133 to 249 s each on 8 vCPUs (AMD EPYC, Intel Xeon).", "relaxation of the likeliest forms by B3LYP-D4 in C-PCM water, in PySCF, 2 runs (3 to 10 atoms): 17 to 335 s each on 4 vCPUs (AMD EPYC, Intel Xeon).", "vibrations by B3LYP-D4 in C-PCM water, in PySCF, 4 runs (2 to 10 atoms): 5 to 267 s each on 4 vCPUs (AMD EPYC, Intel Xeon).", "def2-TZVPD single points in PySCF, in four functionals in SMD water, and in ωB97M-V also in C-PCM and a vacuum, 17 runs (2 to 13 atoms): 5 to 420 s each on 4 vCPUs (AMD EPYC, Intel Xeon).", "vibrations by B3LYP-D4 in C-PCM water, in PySCF, 2 runs (13 atoms): 178 to 197 s each on 16 vCPUs (AMD EPYC, Intel Xeon).", "a search of outer waters by a learned potential (OrbMol-v2, with a cheap continuum), 2 runs (49 atoms): 870 to 1,026 s each on 32 vCPUs (AMD EPYC).", "relaxation with outer waters by B3LYP-D4 in C-PCM water, in PySCF, 4 runs (49 atoms): 1,214 to 1,649 s each on 16 vCPUs (AMD EPYC).", "a search of outer waters by a learned potential (OrbMol-v2, with a cheap continuum), with a closed-shell stand-in for the centre, 2 runs (49 atoms): 1,143 to 1,528 s each on 32 vCPUs (AMD EPYC).", "vibrations with outer waters by B3LYP-D4 in C-PCM water, in PySCF, 6 runs (49 atoms): 1,227 to 1,994 s each on 32 vCPUs (AMD EPYC).", "def2-TZVPD single points in PySCF, in three functionals in SMD water, 2 runs (49 atoms): 1,325 to 1,331 s each on 16 vCPUs (AMD EPYC, Intel Xeon).", "relaxation by B3LYP-D4 in C-PCM water, in PySCF (2 atoms): 17 s on 4 vCPUs (AMD EPYC)."]}